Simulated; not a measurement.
{"formula": "MnFeF4", "space_group": "P2_1/c", "property": "effective masses", "method": {"name": "r²SCAN+U without spin–orbit coupling or phonons, as the bare bands' conductivity masses, averaged over each edge's carriers at 300 K", "program": "The DFT code and BoltzTraP2 26.3.1"}, "notes": ["A carrier's mass is the harmonic mean over directions.", "The distance to the next band is the least at one k-point, among the states within 0.1 eV of the edge.", "The moments are held in their order, which a real crystal may have lost at 300 K. Another order, even of nearly the same energy, can halve or double a heavy mass.", "Values are capped at 50 mₑ. A heavier mass is only rough, and the interpolation's noise can make it far too light.", "These masses can depend strongly on the U, and with the same U two codes differed by a quarter in one of our tests. Real carriers in such a crystal may hop as small polarons, which are left out.", "Coordinates of k are in the reciprocal axes of the conventional cell.", "The remaining notes are on the crystal's structure and ground state.", "In our tests on five chlorides and bromides, the gap in r²SCAN with a U was up to 1.5 eV too narrow. We have tested no fluoride, whose gap may be several eV too narrow.", "r²SCAN+U can choose the wrong magnetic order, or give one to a crystal that really has none."], "caution": "Some of these results are doubtful; see the notes after them.", "values": {"electron_mass_mₑ": 0.53, "electron_masses_by_direction_mₑ": {"along [101]": 0.5, "along [10−1]": 0.55, "along b": 0.55}, "electron_density_of_states_mass_mₑ": 0.53, "effective_density_of_conduction_states_at_300_K_per_cm3": 9.6e+18, "conduction_bottom_at": "Γ", "distance_to_the_next_conduction_band_of_its_spin_eV": 0.63, "hole_mass_mₑ": 22, "hole_masses_by_direction_mₑ": {"normal to the bc plane": 13, "along b": 23, "along c": "over 50"}, "hole_density_of_states_mass_mₑ": 19, "effective_density_of_valence_states_at_300_K_per_cm3": 2.1e+21, "valence_top_at": "zone-boundary point k = (0.5, 0.5, 0)", "distance_to_the_next_valence_band_of_its_spin_eV": 0.77}, "structure": {"cell": {"a": 5.828, "b": 4.805, "c": 5.832, "beta": 110.69}, "sites": [["Mn", "2a", 0, 0, 0], ["Fe", "2d", 0.5, 0, 0.5], ["F", "4e", 0.1529, 0.1883, 0.3489], ["F", "4e", 0.3533, 0.7039, 0.6501]], "relaxed_in": "r²SCAN+U (U = 1.7 eV on Mn and 2.5 eV on Fe)", "starting_structure": "a guess, made by putting other elements into another crystal's structure, and relaxing or resizing it with learned potentials"}, "ground_state": {"method": "r²SCAN+U", "program": "dft", "energy_above_hull_meV_per_atom": 2, "magnetic_order": "antiferromagnetic"}, "notes_on_the_results": {"notes": ["Holes, whose edge lies at the zone-boundary point k = (0.5, 0.5, 0): 13.4 mₑ normal to the bc plane, 23.2 along b and 56 along c, with a harmonic mean of 22.2. Their density-of-states mass, with all bands and valleys, is 19.2 mₑ. At the edge's own wavevector, the next band of its spin lies 0.99 eV lower. Among the states within 0.1 eV of the edge, that vertical distance falls to about 0.77 eV."], "on_the_method": {"known_error": "We have no test on magnets or on bands as narrow as its holes', whose masses depend strongly on the functional and the U, and whose real carriers often hop as small polarons."}}, "run_times": {"this_property": ["r²SCAN+U single point with band energies, 5 runs (12 atoms, 240 k-points, spin-polarised): from 23 s (bands at 261 k-points) to 39 s (bands at 320 k-points) on 16 vCPUs (AMD EPYC), summing to 2.4 min.", "BoltzTraP2, band interpolation and Boltzmann transport (12 atoms, 4 bands, 711 irreducible k-points): 15 s on 4 vCPUs (AMD EPYC).", "Together these used 39 vCPU-minutes."]}}